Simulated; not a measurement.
{"formula": "Rb2ThF6", "space_group": "P-62m", "property": "point defect", "of": {"defect": "Mn on Th's site"}, "method": {"name": "r²SCAN supercell at one k-point, searched from several starting structures in PBEsol, corrected for its size, and set against HSE06's band edges", "program": "VASP 6.6.1, with our DFT code for the band edges and the permittivity, and pydefect 0.10.1 for the correction", "known_error": "Twenty-nine levels of Ti to Cu, nearly all in tetrahedral semiconductors, were 0.2 eV from measured ones on average, but both in gaps of over 3.5 eV were 0.8 too high; formation energies were 0.5 eV off for Schottky and Frenkel pairs, nearly all in halides, and a like calculation of neutral oxygen vacancies was 0.8 eV off."}, "notes": ["Charges from +3 to −3 were calculated, in a supercell of 54 atoms whose images lie 10.3 Å apart. There, at one mean-value k-point, away from Γ, VASP relaxed 52 defect structures with PBEsol, and then, with r²SCAN, the best at each charge that the defect held. A relaxation stops, often at its first step in the second functional, once it is predicted to gain under 4 meV more in the first or 8 meV in the second, and that gain is counted. One that runs out of steps may have up to 50 meV left. The size correction (after Kumagai and Oba) uses a static permittivity of 5.9 to 11.5 by axis.", "The band edges are HSE06's, by our DFT code, 8.7 eV apart. Aligned by the mean electrostatic potential, HSE06's valence-band top lies 1.05 eV below r²SCAN's, and its conduction-band bottom 0.54 eV above r²SCAN's, whose gap is 7.13 eV with the supercell's settings. These values leave out spin–orbit coupling, which narrows the ground state's gap by 0.04 eV. Unless it is said below, a deep level stays put while those edges move, so its depth changes by that edge's shift.", "Only the nearest neighbours are listed, so longer bonds may be left out.", "The remaining notes are on the crystal's structure and ground state.", "The gap of a halide in r²SCAN is typically 25 to 35% too narrow, by our tests."], "caution": "Some of these results are doubtful; see the notes after them.", "values": {"stable_charges": null, "transition_levels": null, "formation_energy_with_fermi_level_at_valence_band_top_eV": null, "formation_energy_with_fermi_level_in_mid_gap_eV": null}, "structure": {"cell": {"a": 6.854, "c": 3.837}, "sites": [["Rb", "2c", "1/3", "2/3", 0], ["Th", "1b", 0, 0, 0.5], ["F", "3f", 0.2201, 0, 0], ["F", "3g", 0.6657, 0, 0.5]], "relaxed_in": "r²SCAN", "starting_structure": "a measured one from the Crystallography Open Database"}, "ground_state": {"method": "r²SCAN", "program": "our DFT code", "energy_above_hull_meV_per_atom": 0, "magnetic_order": "none"}, "notes_on_the_results": {"notes": ["The defect's levels aren't settled, since at a charge of +3, +1 and −1 a run didn't finish or didn't settle.", "The study goes on without counting those runs of the defect, so none of the numbers below is settled. As the Fermi level rises through the gap, the defect's charge goes from +2 to +1, then 0, then −1, then −2. (+2/+1) lies 1.02 eV above the valence-band top and 7.70 eV below the conduction-band bottom. (+1/0) lies 1.29 eV above the valence-band top and 7.43 eV below the conduction-band bottom. (0/−1) lies 4.32 eV above the valence-band top and 4.41 eV below the conduction-band bottom. (−1/−2) lies 4.94 eV above the valence-band top and 3.78 eV below the conduction-band bottom.", "At a charge of +2, with three unpaired electrons and 58% of the atoms' spin on one Mn, it has 6 F at 1.80 to 1.83 Å, where Th had 9 F at 2.29 to 2.44 Å (of which 3 F are now 3.10 to 4.39 Å away), and lies 0.6 Å off the site, and 2 F atoms have moved 1.8 to 2.0 Å off their sites. At a charge of +1, with four unpaired electrons and 72% of the atoms' spin on one Mn, it has 6 F at 1.81 to 1.86 Å, where Th had 9 F at 2.29 to 2.44 Å (of which 3 F are now 3.05 to 3.77 Å away), and lies 0.6 Å off the site, and one F atom has moved 2.4 Å off its site. At a charge of 0, with three unpaired electrons and 95% of the atoms' spin on one Mn, it has 6 F at 1.78 to 1.83 Å, where Th had 9 F at 2.29 to 2.44 Å (of which 3 F are now 3.64 to 4.42 Å away), and lies 0.4 Å off the site, and 2 F atoms have moved 1.8 to 1.9 Å off their sites. At a charge of −1, with four unpaired electrons and 96% of the atoms' spin on one Mn, it has 5 F at 1.83 to 2.02 Å, where Th had 9 F at 2.29 to 2.44 Å (of which 4 F are now 3.03 to 3.14 Å away), and lies 0.3 Å off the site, and 5 F atoms have moved 0.6 to 0.7 Å off their sites. At a charge of −2, with five unpaired electrons and 97% of the atoms' spin on one Mn, it has 4 F at 2.02 to 2.14 Å, where Th had 9 F at 2.29 to 2.44 Å (of which 5 F are now 2.80 to 4.84 Å away), and lies 0.7 Å off the site, and one F atom has moved 1.8 Å away from the defect's site.", "Formation energy, not settled: 2.33 eV with the Fermi level in mid-gap (0.06 eV at the valence-band top and −5.82 eV at the conduction-band bottom), under the conditions of growth that favour the defect most, with chemical potentials, counted from the elements at 0 K, of −11.18 eV for Mn and −18.98 eV for Th, in equilibrium with solid Rb₂MnF₆ from the Materials Project. Where the energy is below zero, the defect would form until it had moved the Fermi level.", "At a charge of 0 the defect can capture an electron from the conduction-band bottom, which frees 4.41 eV. Its luminescence isn't settled, since its levels aren't, so these numbers are only for information. The atoms then rearrange, by 17.7 amu^½ Å in mass-weighted distance, and give 1.80 eV to phonons, so the emission peaks at 2.60 eV. Of that relaxation, 0.45 eV is the correction for the cell's size, mostly for the ions' polarisation beyond it. The motion and its forces are only those within the cell. An atom moves by 1.5 Å or more, so that distance is too long if a like site lies nearer. By the forces that set off that motion, the phonons' mean energy is 68 meV, and so the Huang–Rhys factor is 26. That makes the band 0.83 eV wide at half its height in the cold, and 0.89 eV at 300 K. The two states' parabolas cross 0.94 eV up, which is the classical barrier to capture without light. Any error in HSE06's gap passes into these energies.", "At a charge of +3, +1, −1, −2 and −3 at least one starting structure didn't settle, or rearranged the whole cell, and is left out. Where Mn has a partly filled d or f shell, its levels are less sure, since r²SCAN misplaces such a shell. Much of the conduction-band bottom lies on Th, whose 5f levels r²SCAN misplaces, so the defect's levels are less sure than usual."]}, "run_times": {"this_property": ["Our DFT code, r²SCAN single point (9 atoms, 96 k-points): 7 s on 4 vCPUs (AMD EPYC).", "Our DFT code, HSE06 single point with band energies (9 atoms, 45 k-points, bands at 3 k-points): 20 s on 16 vCPUs (AMD EPYC).", "Our DFT code, r²SCAN single point with band energies (9 atoms, 200 k-points, bands at 4 k-points): 10 s on 4 vCPUs (AMD EPYC).", "Our DFT code, r²SCAN DFPT Γ-point phonons, permittivity and Born charges with their ground state (9 atoms, 96 k-points, further k-points of its own for the field's response): 19 s on 16 vCPUs (AMD EPYC).", "pydefect, finite-size charge corrections, 39 runs: 1 to 4 s each on 4 vCPUs, summing to 95 s.", "Its runs, timed or not, include those on the perfect crystal, and any on an element, but not those behind its hull of competing phases."]}}